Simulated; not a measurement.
{"formula": "C22H18Cl2N2Pd", "space_group": "P-1", "property": "spin–orbit splittings at the band edges", "method": {"name": "r²SCAN with spin–orbit coupling", "program": "dft", "known_error": "In our tests on 11 semiconductors with no atom heavier than tellurium, r²SCAN's split-off energies were typically 5% under the measured ones (in Carrier and Wei, arXiv:cond-mat/0403409), while its gaps are usually too narrow, and its spin splittings have had only one test against measurement (Sakano et al., arXiv:1205.3005)."}, "notes": ["The bands, and so the gap, were made self-consistent with spin–orbit coupling, with no atom moved.", "The crystal has an inversion, which with time reversal keeps every level twofold, so no band's spins are split.", "Coordinates of k are in the reciprocal axes of the conventional cell.", "The remaining notes are on the crystal's structure and ground state.", "In a crystal of molecules, the gap in r²SCAN+rVV10 was typically 35 to 45% narrower than by G₀W₀ in our tests."], "values": {"r²SCAN_gap_without_the_coupling_eV": 2.74, "r²SCAN_gap_with_the_coupling_eV": 2.7, "valence_top_at": "zone-boundary point k = (0.5, 0.5, 0.5)", "conduction_bottom_at": "near k = (−0.25, 0.25, 0.5)", "valence_spin_splitting_meV": 0, "valence_spin_splitting_coefficient_α_eV_Å": 0, "conduction_spin_splitting_meV": 0, "conduction_spin_splitting_coefficient_α_eV_Å": 0}, "structure": {"cell": {"a": 6.476, "b": 6.981, "c": 10.695, "alpha": 72.93, "beta": 88.46, "gamma": 76.5}, "sites": [["N", "2i", 0.2397, 0.7626, 0.0937], ["H", "2i", 0.0439, 0.8768, 0.4126], ["H", "2i", 0.0102, 0.3401, 0.3647], ["H", "2i", 0.0463, 0.6559, 0.2408], ["H", "2i", 0.2426, 0.0004, 0.7568], ["H", "2i", 0.241, 0.4237, 0.9307], ["H", "2i", 0.2975, 0.6728, 0.7204], ["H", "2i", 0.3527, 0.6956, 0.5145], ["H", "2i", 0.4044, 0.9172, 0.2951], ["H", "2i", 0.4536, 0.8564, 0.9546], ["Pd", "1a", 0, 0, 0], ["C", "2i", 0.1065, 0.1658, 0.5643], ["C", "2i", 0.1368, 0.2877, 0.4399], ["C", "2i", 0.2067, 0.6299, 0.207], ["C", "2i", 0.2701, 0.094, 0.6601], ["C", "2i", 0.3326, 0.3383, 0.4099], ["C", "2i", 0.3699, 0.4716, 0.2807], ["C", "2i", 0.3953, 0.4102, 0.8879], ["C", "2i", 0.4282, 0.5477, 0.7707], ["C", "2i", 0.435, 0.7452, 0.0466], ["C", "2i", 0.4662, 0.1414, 0.6311], ["C", "2i", 0.4965, 0.2626, 0.507], ["Cl", "2i", 0.0774, 0.1861, 0.1324]], "relaxed_in": "r²SCAN+rVV10", "starting_structure": "a measured one from the Crystallography Open Database"}, "ground_state": {"method": "r²SCAN+rVV10", "program": "dft", "energy_above_hull_meV_per_atom": 199, "magnetic_order": "none"}, "notes_on_the_results": {"notes": ["Without the coupling, neither edge is a threefold level that lies clear of the other bands, so no split-off energy is given.", "The remaining notes are on the crystal's structure and ground state.", "Its volume ends 5% smaller than in the measured structure from which it began. The calculation leaves out thermal and zero-point expansion."]}, "run_times": {"this_property": ["r²SCAN single point, 2 runs (45 atoms): 6 s (24 k-points) and 14 s (90 k-points) on 16 vCPUs.", "r²SCAN single point with band energies, 3 runs (45 atoms, 24 k-points): from 7 s (bands at 15 k-points) to 20 s (bands at 114 k-points) on 16 vCPUs (Intel Xeon), summing to 41 s.", "r²SCAN+SOC single point with band energies (45 atoms, 24 k-points, with a search for the band edges over many further k-points): 11 s on 16 vCPUs (AMD EPYC).", "Together these used 19 vCPU-minutes."]}}